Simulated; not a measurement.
{"formula": "InAl7N8", "space_group": "Cm", "property": "effective masses", "method": {"name": "r²SCAN without spin–orbit coupling or phonons, as the bare bands' conductivity masses, averaged over each edge's carriers at 300 K", "program": "The DFT code and BoltzTraP2 26.3.1", "known_error": "In our tests against HSE06 with spin–orbit coupling, r²SCAN's mean masses were 8% off for the electrons of 12 semiconductors and 13% off for the holes of nine, which were mostly too light."}, "notes": ["A carrier's mass is the harmonic mean over directions.", "The distance to the next band is the least at one k-point, among the states within 0.1 eV of the edge.", "The calculated cell is nearly 4 copies of a smaller one. That folds the bands, so the next band can be the same one, brought from another wavevector.", "The remaining notes are on the crystal's structure and ground state.", "The gap in r²SCAN is typically 20 to 30% too narrow, by our tests."], "structure": {"cell": {"a": 10.17, "b": 6.314, "c": 7.463, "beta": 132.77}, "sites": [["In", "2a", 0, 0, 0], ["Al", "2a", 0.0872, 0, 0.6678], ["Al", "2a", 0.5007, 0, 0.0077], ["Al", "2a", 0.5767, 0, 0.6676], ["Al", "4b", 0.2497, 0.2528, 0.5039], ["Al", "4b", 0.3372, 0.2498, 0.1753], ["N", "2a", 0.2086, 0, 0.0022], ["N", "2a", 0.277, 0, 0.6696], ["N", "2a", 0.6919, 0, 0.0059], ["N", "2a", 0.7505, 0, 0.6437], ["N", "4b", 0.0273, 0.2674, 0.1858], ["N", "4b", 0.4389, 0.2528, 0.5055]], "relaxed_in": "r²SCAN", "starting_structure": "an ordered model of a disordered alloy, made by putting other elements into a structure from the Materials Project or the Crystallography Open Database and relaxing it with the learned potential PET-OMat"}, "values": {"electron_mass_mₑ": 0.3, "electron_masses_by_direction_mₑ": {"at 11° from the normal to the bc plane": 0.29, "along b": 0.31, "at 11° from c": 0.31}, "electron_density_of_states_mass_mₑ": 0.3, "effective_density_of_conduction_states_at_300_K_per_cm3": 4e+18, "distance_to_the_next_conduction_band_eV": 1.48, "hole_mass_mₑ": 2.4, "hole_masses_by_direction_mₑ": {"at 3° from a": 1.9, "along b": 2.6, "at 3° from the normal to the ab plane": 3.2}, "hole_density_of_states_mass_mₑ": 3.5, "effective_density_of_valence_states_at_300_K_per_cm3": 1.6e+20, "distance_to_the_next_valence_band_eV": 0.0}, "ground_state": {"method": "r²SCAN", "program": "dft", "energy_above_hull_meV_per_atom": 46, "magnetic_order": "none"}, "run_times": {"this_property": ["r²SCAN single point with band energies, 5 runs (16 atoms, 63 k-points): from 6 s (bands at 95 k-points) to 15 s (bands at 288 k-points) on 16 vCPUs (AMD EPYC), summing to 56 s.", "r²SCAN single point with band energies (16 atoms, 63 k-points, bands at 1 k-point): 6 s on 4 vCPUs (AMD EPYC).", "BoltzTraP2, band interpolation and Boltzmann transport (16 atoms, 4 bands, 616 irreducible k-points): 11 s on 4 vCPUs (AMD EPYC).", "Together these used 16 vCPU-minutes."]}}